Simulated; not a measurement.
{"formula": "Ti2Mn3Sb2", "space_group": "R3m", "property": "electric field gradients and quadrupole couplings", "method": {"name": "r²SCAN", "program": "dft", "known_error": "In our tests on 74 crystals, none a known magnet or with a U, 83 quadrupole couplings lay typically 10% from the measured ones, but small ones can be far off, and in four salts with nearly degenerate d orbitals Fe's Mössbauer splittings were mostly 1.6 to 3 times too large."}, "notes": ["The gradients are for atoms at rest. Vzz is the tensor's principal value of largest size. A coupling is the size of eQVzz/h, for the isotope's tabulated quadrupole moment Q (Stone, IAEA, INDC(NDS)-0833, 2021). A site's number counts its element's sites in the structure's order.", "Spin–orbit coupling is left out, which can move the gradients at and beside Sb. In our tests it moved some heavy elements' by next to nothing, and Bi's in Bi₂Se₃ by over half.", "The gradients are those of the magnetic state, whose order, uneven filling of the orbitals or slight distortion can give a site a gradient or an asymmetry that the structure's symmetry forbids. Where it makes a site's atoms differ, the largest is given. An NQR line leaves out the hyperfine field of that order, which would split it.", "The remaining notes are on the crystal's structure and ground state.", "r²SCAN can give a metal moments that are too large, or that the real one lacks, and can choose the wrong order.", "r²SCAN's large moments on Mn made several metals' volumes over 5% too large in our tests."], "caution": "Some of these results are doubtful; see the notes after them.", "structure": {"cell": {"a": 4.455, "c": 21.492}, "sites": [["Ti", "3a", 0, 0, 0], ["Ti", "3a", 0, 0, 0.4951], ["Mn", "3a", 0, 0, 0.1266], ["Mn", "3a", 0, 0, 0.6197], ["Mn", "3a", 0, 0, 0.8741], ["Sb", "3a", 0, 0, 0.2552], ["Sb", "3a", 0, 0, 0.7448]], "relaxed_in": "r²SCAN", "starting_structure": "a calculated one from the Open Quantum Materials Database"}, "values": {"sites": {"Ti1": {"Vzz_1e21_V_per_m2": -1.49, "asymmetry": 0.0, "isotope": "49Ti", "quadrupole_coupling_size_MHz": 8.91, "highest_NQR_line_MHz": 1.91}, "Ti2": {"Vzz_1e21_V_per_m2": 2.26, "asymmetry": 0.0, "isotope": "49Ti", "quadrupole_coupling_size_MHz": 13.5, "highest_NQR_line_MHz": 2.9}, "Mn1": {"Vzz_1e21_V_per_m2": -0.91, "asymmetry": 0.0, "isotope": "55Mn", "quadrupole_coupling_size_MHz": 7.27, "highest_NQR_line_MHz": 2.18}, "Mn2": {"Vzz_1e21_V_per_m2": 0.09, "asymmetry": 0.0, "isotope": "55Mn", "quadrupole_coupling_size_MHz": 0.698, "highest_NQR_line_MHz": 0.209}, "Mn3": {"Vzz_1e21_V_per_m2": -0.02}, "Sb1": {"Vzz_1e21_V_per_m2": 1.69, "asymmetry": 0.0, "Vzz_axis": "along c (towards a neighbouring Mn)", "isotope": "121Sb", "quadrupole_coupling_size_MHz": 22.2, "highest_NQR_line_MHz": 6.66}, "Sb2": {"Vzz_1e21_V_per_m2": 0.94, "asymmetry": 0.0, "Vzz_axis": "along c (towards a neighbouring Mn)", "isotope": "121Sb", "quadrupole_coupling_size_MHz": 12.3, "highest_NQR_line_MHz": 3.7}}}, "ground_state": {"method": "r²SCAN", "program": "dft", "energy_above_hull_meV_per_atom": 90, "magnetic_order": "ferrimagnetic"}, "notes_on_the_results": {"notes": ["By Löwdin's projections, Sb1's p orbital along the axis of Vzz holds 1.33 electrons, and the two across it 1.32 each on average; Sb2's p orbital along the axis of Vzz holds 1.34 electrons, and the two across it 1.37 each on average. These counts move charge from anions to cations, so they compare only between sites with like neighbours, and to about 0.03 electron. In our tests an imbalance of under 0.2 electron followed the gradient poorly.", "At Ti1, Ti2, Mn1, Mn2 and Mn3, a coarser mesh of k-points may change the gradient by up to a quarter, or by 0.04 × 10²¹ V/m² where it is small.", "At Mn3 the asymmetry comes out as 0.00, and 55Mn's coupling and highest NQR line as 0.198 and 0.059 MHz. Only Vzz is given as a value, and it shows only that the gradient is near zero, since in a metal so small a one may be mostly the k-mesh's noise."]}, "run_times": {"this_property": ["r²SCAN single point with electric field gradients, 2 runs (7 atoms, spin-polarised): 78 s (1,568 k-points) and 5.5 min (4,000 k-points) on 16 vCPUs (Intel Xeon).", "r²SCAN single point (7 atoms, 864 k-points, spin-polarised): 3.6 min on 4 vCPUs (Intel Xeon).", "Together these used 2.0 vCPU-hours."]}}